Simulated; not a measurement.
{"formula": "Tl3BSeS2", "space_group": "P2_1/m", "property": "Bader charges", "method": {"name": "r²SCAN+rVV10, with Bader's analysis of the density", "program": "our DFT code", "known_error": "In our tests on over 100 crystals, our DFT code's and VASP's mean charges of an element differed by 0.01 e in the median, and by about 0.3 e at most, in perchlorates, where our DFT code's match a calculation with all the electrons."}, "notes": ["A Bader charge is not an oxidation state: in a salt it's usually smaller, and in an alloy it also counts how the atoms share the space.", "Our own script averages the atoms' charges, and gives any maximum of the density on a bond between two like atoms of a non-metal or metalloid to those atoms.", "The values leave out spin–orbit coupling.", "The remaining notes are on the crystal's structure and ground state.", "The gap in r²SCAN+rVV10 is typically 20 to 30% too narrow, by our tests.", "With spin–orbit coupling a gap in r²SCAN+rVV10 is usually too narrow, so it needn't be nearer the real one than the gap without."], "values": {"mean_charges_e": {"Tl": 0.57, "B": 1.48, "Se": -0.84, "S": -1.18}, "mean_basin_volumes_Å3": {"Tl": 29.1, "B": 5.1, "Se": 30.3, "S": 27.7}}, "structure": {"cell": {"a": 5.459, "b": 9.796, "c": 6.716, "beta": 97.26}, "sites": [["Tl", "2e", 0.1793, 0.25, 0.0185], ["Tl", "4f", 0.2721, 0.5584, 0.6742], ["B", "2e", 0.6168, 0.25, 0.7458], ["Se", "2e", 0.3102, 0.25, 0.5521], ["S", "4f", 0.2505, 0.5877, 0.1697]], "relaxed_in": "r²SCAN+rVV10", "starting_structure": "a calculated one, made by putting other elements into a structure from the Materials Project or the Crystallography Open Database and relaxing it with the learned potential PET-OMat"}, "ground_state": {"method": "r²SCAN+rVV10", "program": "our DFT code", "energy_above_hull_meV_per_atom": 28, "magnetic_order": "none"}, "run_times": {"this_property": ["Our DFT code, r²SCAN+rVV10 single point with Bader charges (14 atoms, 120 k-points): 16 s on 16 vCPUs (Intel Xeon)."]}}